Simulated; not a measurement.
{"formula": "Na3AgO2", "space_group": "Ibam", "property": "point defect", "of": {"defect": "Ag on Na's site", "site": ["Na", "4a", 0, 0, 0.25]}, "method": {"name": "r²SCAN supercell at one k-point, searched from several starting structures in PBEsol, corrected for its size, and set against HSE06's band edges", "program": "VASP 6.6.1, with our DFT code for the band edges and the permittivity, and pydefect 0.10.1 for the correction"}, "notes": ["Where Ag has a partly filled d or f shell, its levels are less sure, since r²SCAN misplaces such a shell.", "O₂ is taken as no richer than at 1000 K and 1 bar, and all else is at 0 K.", "The remaining notes are on the crystal's structure and ground state.", "r²SCAN puts Cu's and Ag's filled d levels too high, so such a compound's gap is typically 0.8 to 1.5 eV too narrow, and can close."], "caution": "Some of these results are doubtful; see the notes after them.", "values": {"host_band_gap_eV": 2.28, "stable_charges": [0], "transition_levels": [], "formation_energy_with_fermi_level_at_valence_band_top_eV": {"0": 0.67, "-1": 3.36}, "formation_energy_with_fermi_level_in_mid_gap_eV": 0.67, "growth_for_these_energies": {"favours_the_defect": "most", "chemical_potentials_from_elements_at_0_K_eV": {"Ag": 0.0, "Na": -1.55}, "in_equilibrium_with": ["solid NaAgO from the Materials Project"]}, "opposite_growth": {"chemical_potentials_from_elements_at_0_K_eV": {"Ag": 0.0, "Na": -1.17}, "in_equilibrium_with": ["solid Na₂O from the Materials Project"], "adds_to_formation_energy_eV": 0.38}}, "structure": {"cell": {"a": 5.432, "b": 10.843, "c": 5.882}, "sites": [["Na", "4a", 0, 0, 0.25], ["Na", "8g", 0, 0.2604, 0.25], ["Ag", "4d", 0.5, 0, 0], ["O", "8j", 0.2258, 0.1353, 0]], "relaxed_in": "r²SCAN", "starting_structure": "a measured one from the Crystallography Open Database"}, "ground_state": {"method": "r²SCAN", "program": "our DFT code", "energy_above_hull_meV_per_atom": 0, "magnetic_order": "none"}, "notes_on_the_results": {"notes": ["Charges from +2 to −2 were calculated, in a supercell of 60 atoms whose images lie 10.2 Å apart. There, at one mean-value k-point, away from Γ, VASP relaxed 18 defect structures with PBEsol, and then, with r²SCAN, the best at each charge that the defect held. A relaxation stops, often at its first step in the second functional, once it is predicted to gain under 4 meV more in the first or 8 meV in the second, and that gain is counted. One that runs out of steps may have up to 50 meV left. The size correction (after Kumagai and Oba) uses a static permittivity of 6.8 to 7.1 by axis. Of two sites it is on the one that is lowest at a charge of 0, by 0.00 eV in PBEsol. Its other charges were started only there, and on another site its levels may differ.", "Aligned by the mean electrostatic potential, HSE06's valence-band top lies 0.53 eV below r²SCAN's, and its conduction-band bottom 0.20 eV above r²SCAN's, whose gap is 1.55 eV with the supercell's settings. Unless it is said below, a deep level stays put while those edges move, so its depth changes by that edge's shift.", "The defect is neutral at every Fermi level, with no level in the gap. No negative state was found to be stable in the gap (though the crossing (0/−1) lies only 0.42 eV inside the conduction band).", "At a charge of 0, it has 4 O at 2.47 Å and 4 Na at 2.83 to 2.95 Å, where Na had 4 O at 2.41 Å and 4 Na at 2.82 to 2.94 Å.", "With the Fermi level at the valence-band top, the formation energy is 4.32 eV at a charge of +2 and 6.51 eV at −2. By these runs those charges are never stable, and in a larger cell the defect may not keep them.", "At a charge of −1, where it isn't stable, the last carriers may be the band's own, which only so small a cell holds near the defect. An electron that might trap itself beside it wasn't sought. Only the nearest neighbours are listed, so longer bonds may be left out.", "The remaining notes are on the crystal's structure and ground state.", "Learned potentials relaxed some other structures of this formula and put them higher, and DFT didn't calculate them, so one may still be lower."], "on_the_method": {"known_error": "This sort of defect wasn't checked systematically, but donors' levels deeper than 0.1 eV were 0.4 eV from measured ones on average, and anion vacancies' 0.6 eV; formation energies were 0.5 eV off for Schottky and Frenkel pairs, nearly all in halides, and a like calculation of neutral oxygen vacancies was 0.8 eV off."}}, "run_times": {"this_property": ["Our DFT code, r²SCAN single point (12 atoms, 72 k-points): 8 s on 4 vCPUs (AMD EPYC).", "Our DFT code, HSE06 single point with band energies (12 atoms, 75 k-points, bands at 1 k-point): 37 s on 16 vCPUs (AMD EPYC).", "Our DFT code, r²SCAN single point with band energies (12 atoms, 135 k-points, bands at 4 k-points): 12 s on 4 vCPUs (AMD EPYC).", "Our DFT code, r²SCAN DFPT Γ-point phonons, permittivity and Born charges with their ground state (12 atoms, 96 k-points, further k-points of its own for the field's response): 38 s on 16 vCPUs (AMD EPYC).", "pydefect, finite-size charge corrections, 18 runs: 2 to 3 s each on 4 vCPUs, summing to 37 s.", "Its runs, timed or not, include those on the perfect crystal, and any on an element, but not those behind its hull of competing phases."]}}